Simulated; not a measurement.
{"molecule": "MoCl3", "what": "How molybdenum trichloride ionises, takes up an electron and breaks into ions, in the gas", "formula": "Cl3Mo", "about": "Each species is calculated as one molecule in vacuum, in its lowest form found. Molecules are chosen to fill series, and some have never been made.", "series": ["The ions of MCl3, in the gas", "The ions of MoCl2X, in the gas", "The ions of MoX3, in the gas", "The ions of MoCp₃₋ₙClₙ, in the gas", "The ions of MoHₙCl3, in the gas", "The ions of MoH₃₋ₙClₙ, in the gas", "The ions of MoMe₃₋ₙClₙ, in the gas", "The ions of MoFₙCl3, in the gas", "The ions of MoF₃₋ₙClₙ, in the gas", "The ions of MoClₙ, in the gas", "The ions of MoCl3Brₙ, in the gas", "The ions of MoCl₃₋ₙBrₙ, in the gas", "The ions of MoCl₃₋ₙIₙ, in the gas", "The ions of MoCl₃₋ₙ(NH2)ₙ, in the gas", "The ions of MoCl₃₋ₙ(NMe2)ₙ, in the gas", "The ions of MoCl₃₋ₙ(OH)ₙ, in the gas", "The ions of MoCl₃₋ₙ(OMe)ₙ, in the gas", "The ions of MoCl3(PMe3)ₙ, in the gas", "The ions of MoCl3(NCMe)ₙ, in the gas", "Ions by the loss of Cl from MCl3, in the gas", "Ions by the loss of Cl from MoCl2X, in the gas", "Ions by the loss of X from MoCl2X, in the gas", "Ions by the loss of X from MoX3, in the gas", "Ions by the loss of Cl from MoCp₃₋ₙClₙ, in the gas", "Ions by the loss of Cl from MoHₙCl3, in the gas", "Ions by the loss of Cl from MoH₃₋ₙClₙ, in the gas", "Ions by the loss of Cl from MoFₙCl3, in the gas", "Ions by the loss of Cl from MoF₃₋ₙClₙ, in the gas", "Ions by the loss of Cl from MoClₙ, in the gas", "Ions by the loss of Cl from MoCl3Brₙ, in the gas", "Ions by the loss of Cl from MoCl₃₋ₙBrₙ, in the gas", "Ions by the loss of Cl from MoCl3(PMe3)ₙ, in the gas", "Ions by the loss of Cl from MoCl3(NCMe)ₙ, in the gas"], "method": {"program": "PySCF 2.15.1, with density fitting. Our own code converges most of its orbitals, by direct minimisation, moves the atoms, and does some of its sums in a faster order.", "structures": "Relaxed in ωB97X-D3(BJ) and def2-TZVP (def2-SVP on C and H past 12 atoms), with core potentials beyond Kr, and with diffuse s and p functions for an anion. Differences of its forces gave the harmonic vibrations. Hirshfeld's charges and spins rest on spherical, spin-restricted Hartree–Fock atoms in their ground configurations, with fractional fillings.", "search": "A neutral's shapes, conformers and spins were searched with the learned potential OrbMol-v2, and then with DFT. Each ion was relaxed in its likely spins, first in def2-SVP, from the neutral's structure, from forms that the potential proposed and, with up to 8 atoms, from stretched and bent ones. It's the lowest form that any start reached, even if its bonds changed. Other isomers weren't searched for, and may lie lower.", "energies": "Differences of single points on those structures, with all electrons and scalar relativity (X2C), in x2c-TZVPPall with diffuse s, p and d functions (on H, x2c-TZVPall with a diffuse s). Each electronic state is the lowest found in ωB97X-D3(BJ), and the other methods start from it. Open shells are unrestricted, and so is a singlet where that was found to lower it. The main method is ωB97M-V, whose VV10 term is added after convergence, and B2GP-PLYP is a double hybrid. Each species has the spin that is lowest in ωB97M-V, unless all three other functionals put another lower. PBE0, and r²SCAN more so, tend to spread a hole or an extra electron too widely, which makes such ions too stable. An anion counts only if it holds its electron, in ωB97M-V and at its own structure, since the energy of one that doesn't depends on the basis.", "CCSD(T)": "On BHandHLYP's determinant of the same state, in x2c-QZVPPall with diffuse s to f functions (on H, x2c-TZVPPall with diffuse s and p). The empty orbitals are cut to the natural ones with fillings over about 10⁻⁴, and MP2 adds the rest. The valence is correlated, with the outer core of groups 1 to 12 and the filled d shell of groups 13 and 14. It isn't extrapolated to a complete basis.", "shared_terms": "Every method's value includes the same spin–orbit shift, from two-component X2C with Boettger's screening, in a split-valence basis, with 30% exact and 70% non-collinear Slater exchange, whose spin part is scaled where a transition metal's spin would otherwise change. In tests that scaling itself lowered a state by up to 0.14 eV (2% of an ionisation energy), and which states had it isn't recorded. The shift can also miss much of a degenerate level's lowering, which matters most in small radicals of heavy metals. Adiabatic values and thresholds are for 0 K, with the same unscaled zero-point energies. Vertical ones have none. An affinity is positive where the anion lies below the neutral.", "neutrals_whose_search_was_refined_in_PBE0-D3(BJ)_in_dft": ["MoCl3", "MoCl2"]}, "checks_against_measurements": ["On 24 measured vertical ionisation energies of transition metals' compounds (d⁰ and d¹⁰ halides and oxides, metallocenes and two carbonyls), ωB97M-V is off by a mean of 0.22 eV (2.3%), which passes the limit of 5% that was set beforehand, as do its trends. It had no case like this one, so this counts as unchecked.", "On 23 measured adiabatic ionisation energies of transition metals' compounds (small oxides, carbonyls, Cp compounds and three monofluorides), ωB97M-V is off by a mean of 0.22 eV (2.9%), which passes the limit of 5% that was set beforehand, as do its trends. It had no case like this one, so this counts as unchecked.", "On 36 measured adiabatic electron affinities of transition metals' compounds (mostly oxides and carbonyls, with only two halides), ωB97M-V is off by a mean of 0.20 eV (9.8%), which passes the limit of 12% that was set beforehand, as do its trends. It had no case like this one, so this counts as unchecked.", "On 14 measured vertical detachment energies (two thirds of them of metal halides' closed-shell anions), ωB97M-V is off by a mean of 0.13 eV (2.7%), but that is too few to judge. It gave no value for 1 more. Its mean signed error is -2.0%, and its largest is 0.22 eV. Its differences between related molecules are 17% off, and 5 of the 5 that are clearly not zero have the right sign. The other methods' mean errors are PBE0-D3(BJ) 11.1% on 14, r²SCAN-D4 15.0% on 14, B2GP-PLYP-D3(BJ) 5.4% on 14, CCSD(T) 1.2% on 14.", "On 16 measured thresholds of dissociative ionisation (of halomethanes, three hydrides and three carbonyls), ωB97M-V is off by a mean of 0.25 eV (2.1%), which passes the limit of 3% that was set beforehand, as do its trends. It had no case like this one, so this counts as unchecked.", "Vertical affinities and the other thresholds have no check of their own."], "check_of_the_search": "120 of these molecules, of up to 25 atoms, were drawn at random and calculated again from other starts, with twice the search. Of 63 main-group ones, 59 kept their ionisation energies and adiabatic affinity within 0.05 eV (about 0.5% of an ionisation energy), and in 1 a value changed by over 0.2 eV or only one search found the ion. Of 57 with a transition metal, 54 kept their ionisation energies and adiabatic affinity within 0.05 eV (about 0.5% of an ionisation energy), and in none a value changed by over 0.2 eV or only one search found the ion.", "check_in_a_second_code": "Psi4 1.11 repeated ωB97M-V's single points for 56 small molecules drawn at random, from its own first guess and with no search for the electronic state. Of 99 adiabatic ionisation energies and affinities, 88 agree within 0.02 eV (about 0.2% of an ionisation energy, or 1% of an affinity), and 9 differ by over 0.1 eV. In 8 of those Psi4's total energies are the higher, as they would be if it stopped in a higher state. The median difference is 0.3 meV. ", "ionisation": {"vertical_ionisation_energy": {"eV": {"ωB97M-V": 9.31, "PBE0-D3(BJ)": 9.18, "r²SCAN-D4": 8.9, "B2GP-PLYP-D3(BJ)": 9.03, "CCSD(T)": 9.13}, "agreement": "They agree on its sign, and span 0.41 eV (4% of ωB97M-V's).", "of_which_eV": {"spin–orbit": -0.04}}, "adiabatic_ionisation_energy": {"eV": {"ωB97M-V": 9.11, "PBE0-D3(BJ)": 8.98, "r²SCAN-D4": 8.77, "B2GP-PLYP-D3(BJ)": 8.86, "CCSD(T)": 8.98}, "agreement": "They agree on its sign, and span 0.34 eV (4% of ωB97M-V's).", "of_which_eV": {"zero-point": 0.01, "spin–orbit": -0.01}}, "the_ion's_relaxation_from_the_neutral's_structure_in_ωB97M-V_eV": -0.23, "the_orbital_that_is_emptied_in_ωB97M-V": {"percent_on": {"Mo 4d": 70, "Cl 3p": 28}, "rms_radius_Å": 1.6, "without_that_electron_it_is_a": "triplet"}}, "attachment": {"vertical_electron_affinity": {"eV": {"ωB97M-V": 1.77, "PBE0-D3(BJ)": 1.74, "r²SCAN-D4": 1.64, "B2GP-PLYP-D3(BJ)": 1.69, "CCSD(T)": 1.76}, "agreement": "They agree on its sign, and span 0.13 eV (7% of ωB97M-V's).", "of_which_eV": {"spin–orbit": 0.02}}, "adiabatic_electron_affinity": {"eV": {"ωB97M-V": 2.52, "PBE0-D3(BJ)": 2.4, "r²SCAN-D4": 2.31, "B2GP-PLYP-D3(BJ)": 2.39, "CCSD(T)": 2.48}, "agreement": "They agree on its sign, and span 0.21 eV (8% of ωB97M-V's).", "of_which_eV": {"zero-point": 0.03, "spin–orbit": 0.0}}, "anion's_vertical_detachment_energy": {"eV": {"ωB97M-V": 3.15, "PBE0-D3(BJ)": 3.07, "r²SCAN-D4": 2.93, "B2GP-PLYP-D3(BJ)": 3.05, "CCSD(T)": 3.11}, "agreement": "They agree on its sign, and span 0.22 eV (7% of ωB97M-V's).", "of_which_eV": {"spin–orbit": 0.0}}, "the_ion's_relaxation_from_the_neutral's_structure_in_ωB97M-V_eV": -0.75, "the_extra_electron's_orbital_in_the_relaxed_anion_in_ωB97M-V": {"percent_on": {"Mo 4d": 65, "Cl 3p": 30}, "rms_radius_Å": 1.7, "without_that_electron_it_is_a": "quartet"}}, "breaking": {"a_threshold_is": "The least energy that an electron has to bring, for two parts at rest in their lowest forms. An ion can appear later than that, since no barrier or rate of breaking is calculated, and attachment happens only at the molecule's resonances, which aren't calculated either. A negative threshold means that the step gives out energy. To break a bond into neutrals or an ion pair, an electron usually has to excite the molecule first, which can take several eV more than the energy given. Only the breaks that are listed were calculated, and another, such as one within a ligand or the loss of H2 or HX, may need less.", "breaks": [{"parts": [{"species": "MoCl2", "name": "molybdenum dichloride", "spins": {"MoCl2": "quintet", "MoCl2⁺": "quartet", "MoCl2⁻": "sextet"}, "in_ωB97M-V_eV": {"adiabatic ionisation energy": 8.69, "adiabatic electron affinity": 2.35}}, {"species": "Cl", "name": "chlorine atom", "spins": {"Cl": "doublet", "Cl⁺": "triplet", "Cl⁻": "singlet"}, "in_ωB97M-V_eV": {"adiabatic ionisation energy": 12.99, "adiabatic electron affinity": 3.59}}], "thresholds": [{"bond dissociation energy at 0 K": "MoCl3 → MoCl2 + Cl", "eV": {"ωB97M-V": 3.93, "PBE0-D3(BJ)": 3.95, "r²SCAN-D4": 4.05, "B2GP-PLYP-D3(BJ)": 3.99, "CCSD(T)": 3.93}, "agreement": "They agree on its sign, and span 0.12 eV (3% of ωB97M-V's).", "of_which_eV": {"zero-point": -0.04, "spin–orbit": -0.04}}, {"dissociative ionisation": "e⁻ + MoCl3 → MoCl2⁺ + Cl + 2 e⁻", "eV": {"ωB97M-V": 12.62, "PBE0-D3(BJ)": 12.59, "r²SCAN-D4": 12.57, "B2GP-PLYP-D3(BJ)": 12.55, "CCSD(T)": 12.55}, "agreement": "They agree on its sign, and span 0.07 eV (1% of ωB97M-V's).", "of_which_eV": {"zero-point": -0.03, "spin–orbit": -0.05}, "dissociation_energy_of_MoCl3⁺_into_these_in_ωB97M-V_eV": 3.52}, {"dissociative ionisation": "e⁻ + MoCl3 → MoCl2 + Cl⁺ + 2 e⁻", "eV": {"ωB97M-V": 16.92, "PBE0-D3(BJ)": 16.92, "r²SCAN-D4": 17.07, "B2GP-PLYP-D3(BJ)": 16.88, "CCSD(T)": 16.83}, "agreement": "They agree on its sign, and span 0.24 eV (1% of ωB97M-V's).", "of_which_eV": {"zero-point": -0.04, "spin–orbit": -0.01}, "dissociation_energy_of_MoCl3⁺_into_these_in_ωB97M-V_eV": 7.81}, {"dissociative attachment": "e⁻ + MoCl3 → MoCl2⁻ + Cl", "eV": {"ωB97M-V": 1.58, "PBE0-D3(BJ)": 1.57, "r²SCAN-D4": 1.71, "B2GP-PLYP-D3(BJ)": 1.63, "CCSD(T)": 1.48}, "agreement": "They agree on its sign, and span 0.23 eV (15% of ωB97M-V's).", "of_which_eV": {"zero-point": -0.05, "spin–orbit": -0.03}, "dissociation_energy_of_MoCl3⁻_into_these_in_ωB97M-V_eV": 4.1}, {"dissociative attachment": "e⁻ + MoCl3 → MoCl2 + Cl⁻", "eV": {"ωB97M-V": 0.35, "PBE0-D3(BJ)": 0.43, "r²SCAN-D4": 0.47, "B2GP-PLYP-D3(BJ)": 0.48, "CCSD(T)": 0.41}, "agreement": "They agree on its sign, and span 0.13 eV (37% of ωB97M-V's).", "of_which_eV": {"zero-point": -0.04, "spin–orbit": 0.0}, "dissociation_energy_of_MoCl3⁻_into_these_in_ωB97M-V_eV": 2.86}, {"ion pair": "e⁻ + MoCl3 → MoCl2⁺ + Cl⁻ + e⁻", "eV": {"ωB97M-V": 9.04, "PBE0-D3(BJ)": 9.07, "r²SCAN-D4": 9.0, "B2GP-PLYP-D3(BJ)": 9.04, "CCSD(T)": 9.03}, "agreement": "They agree on its sign, and span 0.07 eV (1% of ωB97M-V's).", "of_which_eV": {"zero-point": -0.03, "spin–orbit": -0.01}}]}], "notes": ["In ωB97M-V the lowest dissociative ionisation here is e⁻ + MoCl3 → MoCl2⁺ + Cl + 2 e⁻, at 12.62 eV. It's the lowest in the other methods too.", "In ωB97M-V the lowest dissociative attachment here is e⁻ + MoCl3 → MoCl2 + Cl⁻, at 0.35 eV. It's the lowest in the other methods too."]}, "structures": [{"species": "MoCl3", "spin": "quartet", "⟨S²⟩_in_ωB97M-V": 3.76, "spins_relaxed": ["doublet", "quartet"], "in_ωB97X-D3(BJ)": {"parts": [{"part": "Mo", "count": 1, "Hirshfeld_charge_e": 0.56, "Hirshfeld_spin": 2.69}, {"part": "Cl", "count": 3, "distances_Å": {"Mo–Cl": 2.236}, "Hirshfeld_charge_e": -0.19, "Hirshfeld_spin": 0.1}], "angles_degrees": {"Cl–Mo–Cl": [120]}, "zero_point_energy_eV": 0.097, "harmonic_wavenumbers_cm⁻¹": "70 98 99 394 456 456", "atoms_Å": "Mo 0.000 0.000 0.000; Cl 1.075 -1.309 -1.459; Cl 0.026 2.220 -0.261; Cl -1.101 -0.912 1.719"}}, {"species": "MoCl3⁺", "spin": "triplet", "⟨S²⟩_in_ωB97M-V": 2.01, "spins_relaxed": ["singlet", "triplet", "quintet"], "electronic_energies_of_other_low_spins_over_this_one_eV": {"singlet": {"ωB97M-V": 0.22, "PBE0-D3(BJ)": 0.28, "r²SCAN-D4": 0.22, "B2GP-PLYP-D3(BJ)": 0.25, "note": "This is a mixture of spins (⟨S²⟩ is 0.80 in ωB97M-V), so the pure singlet's gap may differ much."}}, "starts_relaxed": {"by the learned potential": 40, "by DFT": 15}, "in_ωB97X-D3(BJ)": {"parts": [{"part": "Mo", "count": 1, "Hirshfeld_charge_e": 0.84, "Hirshfeld_spin": 1.8}, {"part": "Cl", "count": 1, "distances_Å": {"Mo–Cl": 2.168}, "Hirshfeld_charge_e": 0.02, "Hirshfeld_spin": 0.16}, {"part": "Cl", "count": 2, "distances_Å": {"Mo–Cl": 2.15}, "Hirshfeld_charge_e": 0.07, "Hirshfeld_spin": 0.03}], "angles_degrees": {"Cl–Mo–Cl": [115, 130]}, "zero_point_energy_eV": 0.103, "harmonic_wavenumbers_cm⁻¹": "24 44 114 458 497 520", "atoms_Å": "Mo 0.000 0.000 0.000; Cl 1.175 -1.260 -1.315; Cl 0.149 2.107 -0.400; Cl -0.997 -1.028 1.602"}}, {"species": "MoCl3⁻", "spin": "quintet", "⟨S²⟩_in_ωB97M-V": 6.01, "spins_relaxed": ["singlet", "triplet", "quintet"], "starts_relaxed": {"by the learned potential": 54, "by DFT": 17}, "in_ωB97X-D3(BJ)": {"parts": [{"part": "Mo", "count": 1, "Hirshfeld_charge_e": 0.29, "Hirshfeld_spin": 3.57}, {"part": "Cl", "count": 2, "distances_Å": {"Mo–Cl": 2.4}, "Hirshfeld_charge_e": -0.44, "Hirshfeld_spin": 0.14}, {"part": "Cl", "count": 1, "distances_Å": {"Mo–Cl": 2.35}, "Hirshfeld_charge_e": -0.4, "Hirshfeld_spin": 0.15}], "angles_degrees": {"Cl–Mo–Cl": [102, 111, 147]}, "zero_point_energy_eV": 0.071, "harmonic_wavenumbers_cm⁻¹": "10i 84 87 292 328 353", "atoms_Å": "Mo 0.000 0.000 0.000; Cl -1.660 -0.036 -1.733; Cl 2.299 0.397 0.574; Cl -1.250 -0.588 1.901"}}], "run_times": ["ωB97X-D3(BJ) relaxations of a neutral species, with its vibrations, and its single points in four functionals and with spin–orbit coupling, and its ions at that structure, its Hartree–Fock orbitals and its dipole in small fields, in PySCF, 3 runs (1 to 4 atoms): 20 to 894 s each on 4 vCPUs (AMD EPYC).", "CCSD(T) in a quadruple-zeta basis, in PySCF, 6 runs (4 atoms): 510 to 1,025 s each on 16 vCPUs (AMD EPYC, Intel Xeon).", "search over the ions' shapes, conformers and spins, with the learned potential OrbMol-v2, 2 runs (3 to 4 atoms): 19 s each on 4 vCPUs (AMD EPYC).", "ωB97X-D3(BJ) relaxations of a cation, with its vibrations, and its single points in four functionals and with spin–orbit coupling, in PySCF, 3 runs (1 to 4 atoms): 14 to 843 s each on 4 vCPUs (AMD EPYC, Intel Xeon).", "ωB97X-D3(BJ) relaxations of an anion, with its vibrations, and its single points in four functionals and with spin–orbit coupling, in PySCF, 3 runs (1 to 4 atoms): 13 to 785 s each on 4 vCPUs (AMD EPYC, Intel Xeon).", "CCSD(T) in a quadruple-zeta basis, in PySCF, 6 runs (3 atoms): 232 to 439 s each on 8 vCPUs (AMD EPYC, Intel Xeon).", "CCSD(T) in a quadruple-zeta basis, in PySCF, 3 runs (1 atoms): 6 to 10 s each on 4 vCPUs (AMD EPYC)."]}